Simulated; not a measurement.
{"conductor": "Mo (bcc)", "boundary": "Σ3 (112)[1-10] symmetric tilt boundary (the coherent twin)", "disorientation_deg": 60.0, "guest": "B", "series": ["The resistance that guests add to the Σ3 (112)[1-10] symmetric tilt boundary of Mo (bcc)", "The resistance that B adds to conductors' grain boundaries"], "method": "Landauer transmission at zero bias between two semi-infinite perfect crystals, from plane-wave PAW DFT in our DFT code, in r²SCAN, PBEsol and LAK (the meta-GGA of Lebeda, Aschebrock and Kümmel), all on one structure. The junction's potential comes from a slab of 40 atoms, with about 15 Å or more of each crystal, k-points that span 38 Å or more, a Gaussian smearing of 0.1 eV and no search for lower electronic states. Each crystal's potential comes from a bulk run of its own. The plane waves fade out smoothly around 450 eV in r²SCAN, 300 eV in PBEsol and 570 eV in LAK. The conductance per area, G, is averaged over the electrons' energies at 300 K, with the atoms at rest, and is summed over 2,349 inequivalent k-points in r²SCAN, which the program refined. With G₁ and G₂ the perfect crystals' ballistic conductances, the specific resistance is 1/G − (1/G₁ + 1/G₂)/2, a formula that takes the arriving electrons' directions to be randomised. 1 fΩ m² is 10⁻¹⁵ Ω m². Those sizes and methods are of the cell with 8.22 guests per nm². The clean boundary has the same cutoffs, in its own repeat.", "structure_found_by": "The clean boundary is flat, ordered and at 0 K. 3,682 trials on interatomic potentials, ranked by the learned potential PET-MAD, proposed its forms. r²SCAN relaxed the best in a periodic bicrystal, whose boundaries are about 13 Å apart, and this is the lowest that ended soundly, or the simplest that ties with it. It was then set between two perfect crystals at r²SCAN's lattice, which were held at the offset of that bicrystal's grains, and r²SCAN relaxed the 19 Å between them again, in a slab with about 7 Å or more of each. At 1.37 guests per nm², a learned potential proposed the guest's sites, r²SCAN relaxed 7 of them, and the lowest sound one was taken. Each denser cell starts from that site in a smaller repeat, with no new search, so it needn't be the lowest form at its coverage, and whether it would form wasn't calculated. Every cell was relaxed as a bicrystal with guests at one of its two boundaries, whose grains could part and slide, and then between perfect crystals as the clean one was. The guests are an ordered array, and not a random one. The dilute guest had no moment over 0.1 μB, so no cell has spin.", "tests": "On 15 ordered grain boundaries in 11 conductors, 25 Å of each crystal in the slab changed the resistance by at most 0.5%. Relaxing a region about 10 Å thicker around each of those boundaries changed its resistance by at most 2%. As a second code, SIESTA with TBtrans repeated 200 of our smaller ordered boundaries in PBEsol, on the same structures and by the same formula. Of those, 95 had a guest, and 183 were drawn at random. It gave no result on 2 more. Our DFT code's whole resistance differed from SIESTA's by a median 1.3%, and by at most 20%. In seven null tests, in which the guest was the host's own atom in a shaken supercell, the resistance came within 1.5% of the clean boundary's, and our margin for a real change is twice that. Without the refined run, what the guests add in the main method moved by a median 0.2% of the clean boundary's resistance, and by at most 3%, in 51 cells of 19 cases. A null test at copper's coherent twin was then 3.6% off, so without that run the margin is 7% at a boundary that reflects under a tenth.", "lab_check": "We found no usable measurement of what a known amount of an impurity adds to a boundary's resistance. On elemental metals' clean boundaries this method missed its lab check, as in earlier studies, since real polycrystals resisted up to several times as much.", "the_dilute_site": {"about": "In r²SCAN, PBEsol and RPBE, on r²SCAN's structures, scaled to each method's lattice, at a fixed length and at 0 K. A negative energy favours the boundary over the guest's lowest site in the bulk. In 20 tests, twice the area moved such an energy by about 0.04 eV on average (3 to 6% of the mean size), and by 0.2 eV at most. The lab check above isn't of these energies.", "sort": "an added atom", "distance_from_the_boundary's_plane_A": 0.0, "segregation_energy_eV": {"r²SCAN": -1.32, "PBEsol": -1.29, "RPBE": -1.22}}, "by_coverage": [{"guests_per_nm2": 1.37, "guests'_spacing_along_their_rows_and_between_those_A": [8.9, 8.2], "doubts": ["Some of these results are doubtful; see the notes after them."], "results": {"r²SCAN": {"specific_resistance_fOhm_m2": 0.673, "conductance_per_fOhm_m2": 0.6638, "perfect_crystal's_ballistic_conductance_per_fOhm_m2": 1.2, "percent_of_channels_reflected": 44.7, "program's_estimate_of_the_k_sum's_error_in_the_conductance_percent": 0.8}, "PBEsol": {"specific_resistance_fOhm_m2": 0.647, "conductance_per_fOhm_m2": 0.6885, "perfect_crystal's_ballistic_conductance_per_fOhm_m2": 1.24, "percent_of_channels_reflected": 44.5, "program's_estimate_of_the_k_sum's_error_in_the_conductance_percent": 0.8}, "LAK": {"specific_resistance_fOhm_m2": 0.707, "conductance_per_fOhm_m2": 0.6351, "perfect_crystal's_ballistic_conductance_per_fOhm_m2": 1.15, "percent_of_channels_reflected": 44.9, "program's_estimate_of_the_k_sum's_error_in_the_conductance_percent": 0.8}}, "clean_boundary's_specific_resistance_fOhm_m2": {"r²SCAN": 0.66, "PBEsol": 0.648, "LAK": 0.676}, "added_resistance_fOhm_m2": {"r²SCAN": 0.013, "PBEsol": -0.001, "LAK": 0.031}, "added_as_percent_of_the_clean": {"r²SCAN": 2, "PBEsol": 0, "LAK": 5}, "agreement": "The change is within our margin of 3% in some of the methods.", "in_r²SCAN": {"guest's_neighbours_within_1.25_times_its_shortest_bonds_A": {"Mo": [2.08, 2.09, 2.09, 2.09, 2.23, 2.23]}, "widening_over_the_clean_boundary_A": 0.08, "grains'_slide_from_the_start_A": 0.0, "largest_change_in_a_distance_under_3.5_A_from_the_start_A": 0.03, "guest's_Bader_charge_e": -1.12}, "notes_on_the_results": {"doubts": ["In r²SCAN and PBEsol and LAK this cell or the clean one lacks the second, refined self-consistent run, so their difference is less sure.", "In the transmission's longer slab r²SCAN leaves a force of 0.11 eV/Å on a relaxed atom."]}}, {"guests_per_nm2": 2.74, "guests'_spacing_along_their_rows_and_between_those_A": [5.2, 7.0], "doubts": ["Some of these results are doubtful; see the notes after them."], "results": {"r²SCAN": {"specific_resistance_fOhm_m2": 0.747, "conductance_per_fOhm_m2": 0.6325, "perfect_crystal's_ballistic_conductance_per_fOhm_m2": 1.2, "percent_of_channels_reflected": 47.3, "program's_estimate_of_the_k_sum's_error_in_the_conductance_percent": 0.7}, "PBEsol": {"specific_resistance_fOhm_m2": 0.706, "conductance_per_fOhm_m2": 0.6609, "perfect_crystal's_ballistic_conductance_per_fOhm_m2": 1.24, "percent_of_channels_reflected": 46.7, "program's_estimate_of_the_k_sum's_error_in_the_conductance_percent": 0.8}, "LAK": {"specific_resistance_fOhm_m2": 0.797, "conductance_per_fOhm_m2": 0.6011, "perfect_crystal's_ballistic_conductance_per_fOhm_m2": 1.15, "percent_of_channels_reflected": 47.9, "program's_estimate_of_the_k_sum's_error_in_the_conductance_percent": 0.7}}, "clean_boundary's_specific_resistance_fOhm_m2": {"r²SCAN": 0.66, "PBEsol": 0.648, "LAK": 0.676}, "added_resistance_fOhm_m2": {"r²SCAN": 0.087, "PBEsol": 0.058, "LAK": 0.12}, "added_as_percent_of_the_clean": {"r²SCAN": 13, "PBEsol": 9, "LAK": 18}, "agreement": "All 3 methods with a value have it raise the resistance, by 9% to 18%.", "in_r²SCAN": {"guest's_neighbours_within_1.25_times_its_shortest_bonds_A": {"Mo": [2.09, 2.09, 2.1, 2.1, 2.2, 2.2]}, "widening_over_the_clean_boundary_A": 0.17, "grains'_slide_from_the_start_A": 0.01, "largest_change_in_a_distance_under_3.5_A_from_the_start_A": 0.32, "guest's_Bader_charge_e": -1.14}, "notes_on_the_results": {"doubts": ["In r²SCAN and PBEsol and LAK this cell or the clean one lacks the second, refined self-consistent run, so their difference is less sure.", "In the transmission's longer slab r²SCAN leaves a force of 0.12 eV/Å on a relaxed atom."]}}, {"guests_per_nm2": 8.22, "guests'_spacing_along_their_rows_and_between_those_A": [2.7, 4.5], "doubts": ["Some of these results are doubtful; see the notes after them."], "results": {"r²SCAN": {"specific_resistance_fOhm_m2": 0.966, "conductance_per_fOhm_m2": 0.5558, "perfect_crystal's_ballistic_conductance_per_fOhm_m2": 1.2, "percent_of_channels_reflected": 53.7, "program's_estimate_of_the_k_sum's_error_in_the_conductance_percent": 0.7}, "PBEsol": {"specific_resistance_fOhm_m2": 0.924, "conductance_per_fOhm_m2": 0.5782, "perfect_crystal's_ballistic_conductance_per_fOhm_m2": 1.24, "percent_of_channels_reflected": 53.4, "program's_estimate_of_the_k_sum's_error_in_the_conductance_percent": 0.7}, "LAK": {"specific_resistance_fOhm_m2": 1.0, "conductance_per_fOhm_m2": 0.5358, "perfect_crystal's_ballistic_conductance_per_fOhm_m2": 1.15, "percent_of_channels_reflected": 53.6, "program's_estimate_of_the_k_sum's_error_in_the_conductance_percent": 0.7}}, "clean_boundary's_specific_resistance_fOhm_m2": {"r²SCAN": 0.66, "PBEsol": 0.648, "LAK": 0.676}, "added_resistance_fOhm_m2": {"r²SCAN": 0.305, "PBEsol": 0.275, "LAK": 0.323}, "added_as_percent_of_the_clean": {"r²SCAN": 46, "PBEsol": 42, "LAK": 48}, "agreement": "All 3 methods with a value have it raise the resistance, by 42% to 48%.", "in_r²SCAN": {"guest's_neighbours_within_1.25_times_its_shortest_bonds_A": {"Mo": [2.1, 2.1, 2.12, 2.12, 2.23, 2.23]}, "widening_over_the_clean_boundary_A": 0.45, "grains'_slide_from_the_start_A": 0.01, "largest_change_in_a_distance_under_3.5_A_from_the_start_A": 0.23, "guest's_Bader_charge_e": -1.02}, "notes_on_the_results": {"doubts": ["In r²SCAN and PBEsol and LAK this cell or the clean one lacks the second, refined self-consistent run, so their difference is less sure."]}}], "the_boundary": {"about": "In r²SCAN, for the clean boundary in the periodic bicrystal. A bond joins atoms within 3.8 Å. An atom is disturbed if its neighbours lie, as a root mean square, over a tenth of the shortest bond from their places in either grain.", "lattice_constants_A": [3.151, 3.151, 3.151], "energy_J_m2": 0.627, "excess_volume_A3_per_A2": 0.07, "repeat's_area_A2": 12.2, "the_boundary's_plane_is": "a mirror", "disturbed_atoms_per_nm2": 24.7, "net_bonds_missing_per_nm2": 8.2, "shortest_distances_A": {"bicrystal": {"Mo–Mo": 2.69}, "bulk": {"Mo–Mo": 2.73}}}, "structure_at_8.22_guests_per_nm2": {"guest's_place_among_the_atoms_between_counted_from_0": 8, "repeat_in_the_plane_A": [[4.4559, 0.0, 0.0], [0.0, 2.7287, 0.0]], "lower_crystal": {"fills_the_heights_below_A": 3.253, "vectors_A": [[0.0, 2.7287, 0.0], [-4.4559, 0.0, 0.0], [2.2279, -0.9096, 1.2863]], "atoms_A": [["Mo", -0.005, 1.366, 6.469]]}, "atoms_between_A": [["Mo", -0.005, 0.47, 3.893], ["Mo", 2.223, 2.278, 5.185], ["Mo", -0.005, 1.372, 6.461], ["Mo", 2.223, 0.452, 7.761], ["Mo", -0.005, 2.277, 9.023], ["Mo", 2.223, 1.382, 10.354], ["Mo", -0.005, 0.541, 11.554], ["Mo", 2.223, 2.027, 13.165], ["B", 4.451, 1.888, 13.165], ["Mo", 4.451, 0.541, 14.775], ["Mo", 2.223, 1.383, 15.976], ["Mo", 4.451, 2.277, 17.306], ["Mo", 2.223, 0.452, 18.569], ["Mo", -0.005, 1.372, 19.869], ["Mo", 2.223, 2.278, 21.144], ["Mo", -0.005, 0.47, 22.436]], "upper_crystal": {"fills_the_heights_above_A": 23.076, "vectors_A": [[0.0, -2.7287, 0.0], [4.4559, 0.0, 0.0], [-2.2279, 0.9096, 1.2863]], "atoms_A": [["Mo", -0.005, 1.366, 19.861]]}}, "run_times": ["r²SCAN relaxation between two leads, in our DFT code, 2 runs (25 to 26 atoms): 26 to 56 s each on 16 vCPUs (AMD EPYC).", "r²SCAN relaxation of a bicrystal and its third vector, in our DFT code (121 atoms): 131 s on 32 vCPUs (Intel Xeon).", "r²SCAN relaxation of a bicrystal and its third vector, in our DFT code (120 atoms): 13 s on one H200.", "r²SCAN relaxation between two leads, in our DFT code, 2 runs (76 to 139 atoms): 79 to 317 s each on 32 vCPUs (AMD EPYC, Intel Xeon).", "r²SCAN transmission in our DFT code, 2 runs (118 to 223 atoms): 131 to 213 s each on one H100.", "PBEsol transmission in our DFT code, 2 runs (118 to 223 atoms): 129 to 184 s each on one H100.", "LAK transmission in our DFT code, 2 runs (118 to 223 atoms): 173 to 324 s each on one H100.", "r²SCAN transmission in our DFT code, 2 runs (39 to 40 atoms): 215 to 567 s each on 16 vCPUs (AMD EPYC).", "PBEsol transmission in our DFT code, 2 runs (39 to 40 atoms): 311 to 1,282 s each on 16 vCPUs (AMD EPYC).", "LAK transmission in our DFT code, 2 runs (39 to 40 atoms): 343 to 716 s each on 16 vCPUs (AMD EPYC).", "r²SCAN relaxation of a bicrystal and its third vector, in our DFT code, 4 runs (20 to 61 atoms): 15 to 109 s each on 16 vCPUs (AMD EPYC)."]}